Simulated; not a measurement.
{"formula": "NbRhP", "space_group": "Pnma", "property": "electron–phonon coupling and superconductivity", "method": {"name": "An attempt at harmonic phonons and their coupling to the electrons by linear response in r²SCAN, without spin–orbit coupling", "program": "dft", "known_error": "In our tests, several metals that have been made had an imaginary phonon in PBEsol, and of the 48 that didn't, three had one in r²SCAN."}, "values": {"electron_phonon_coupling_lambda": null, "superconducting_temperature_K": null}, "structure": {"cell": {"a": 6.352, "b": 3.744, "c": 7.156}, "sites": [["Nb", "4c", 0.0304, 0.25, 0.1665], ["Rh", "4c", 0.1483, 0.25, 0.5612], ["P", "4c", 0.2653, 0.25, 0.874]], "relaxed_in": "r²SCAN", "starting_structure": "a calculated one from the Materials Project"}, "ground_state": {"method": "r²SCAN", "program": "dft", "energy_above_hull_meV_per_atom": 0, "magnetic_order": "none"}, "notes_on_the_results": {"notes": ["No value is given. In r²SCAN it has an imaginary harmonic phonon, of 2.3i meV at q = (0.5, 0.33, 0) in the reciprocal axes of the cell that is given. The crystal may distort, or be held by its atoms' own motion, or the functional may be wrong. A mode this small can also come from too few k-points. Over the two modes of that frequency, Rh has 42% of the atoms' mean square displacement, Nb 42% and P 16%. That displacement is 40% along b, 34% along a and 26% along c. Of the mean square motion between Rh and its nearest neighbours (P), 24% is along the bonds and the rest across them. The interpolated phonons have a larger imaginary one, of 5.3i meV, which may be a real instability or the interpolation's fault."]}, "run_times": {"this_property": ["r²SCAN single point, 2 runs (12 atoms): 7 s (54 k-points) and 30 s (540 k-points) on 4 vCPUs (Intel Xeon 6975P-C).", "r²SCAN relaxation (12 atoms, 224 k-points, 2 steps): 10 s on 4 vCPUs (Intel Xeon 6975P-C).", "r²SCAN DFPT electron–phonon coupling with its ground state, Boltzmann resistivity and Eliashberg equations, completed despite an imaginary phonon (12 atoms, 324 k-points, 12-point q-mesh, 6,144-point fine k- and q-mesh): 44 min on 60 vCPUs (Intel Xeon).", "Together these used 44 vCPU-hours."]}}